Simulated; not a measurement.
{"formula": "La2ScPt3Si4", "space_group": "P-4m2", "property": "Bader charges", "method": {"name": "r²SCAN, with Bader's analysis of the density", "program": "our DFT code", "known_error": "In our tests on over 100 crystals, our DFT code's and VASP's mean charges of an element differed by 0.01 e in the median, and by about 0.3 e at most, in perchlorates, where our DFT code's match a calculation with all the electrons."}, "notes": ["Sites are numbered by element in the order of the structure's list, and are given only where an element's atoms differ by 0.05 e or more.", "A Bader charge is not an oxidation state: in a salt it's usually smaller, and in an alloy it also counts how the atoms share the space.", "Our own script averages the atoms' charges, and gives any maximum of the density on a bond between two like atoms of a non-metal or metalloid to those atoms.", "Electrons between the atoms, as in an electride, count as an atom's unless the density has a maximum there.", "The values leave out spin–orbit coupling."], "values": {"mean_charges_e": {"La": 1.59, "Sc": 1.53, "Pt": -1.8, "Si": 0.17}, "charges_of_unlike_sites_e": {"Pt1": -1.49, "Pt2": -1.95, "Si1": 0.93, "Si2": 0.93, "Si3": -0.59}, "mean_basin_volumes_Å3": {"La": 20.9, "Sc": 11.1, "Pt": 25.2, "Si": 16.0}}, "structure": {"cell": {"a": 4.265, "c": 10.567}, "sites": [["La", "2g", 0, 0.5, 0.2629], ["Sc", "1a", 0, 0, 0], ["Pt", "1b", 0.5, 0.5, 0], ["Pt", "2g", 0, 0.5, 0.6122], ["Si", "1c", 0.5, 0.5, 0.5], ["Si", "1d", 0, 0, 0.5], ["Si", "2g", 0, 0.5, 0.8483]], "relaxed_in": "r²SCAN", "starting_structure": "a calculated one from the Alexandria database"}, "ground_state": {"method": "r²SCAN", "program": "our DFT code", "energy_above_hull_meV_per_atom": 59, "magnetic_order": "none"}, "run_times": {"this_property": ["Our DFT code, r²SCAN single point with Bader charges (10 atoms, 432 k-points): 41 s on 4 vCPUs (AMD EPYC)."]}}